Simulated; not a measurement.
{"formula": "AgBiOS", "space_group": "Pcca", "property": "spin–orbit splittings at the band edges", "method": {"name": "r²SCAN with spin–orbit coupling", "program": "dft", "known_error": "In our tests on 11 semiconductors with no atom heavier than tellurium, r²SCAN's split-off energies were typically 5% under the measured ones (in Carrier and Wei, arXiv:cond-mat/0403409), while its gaps are usually too narrow, and its spin splittings have had only one test against measurement (Sakano et al., arXiv:1205.3005)."}, "notes": ["The bands, and so the gap, were made self-consistent with spin–orbit coupling, with no atom moved.", "The crystal has an inversion, which with time reversal keeps every level twofold, so no band's spins are split.", "Coordinates of k are in the reciprocal axes of the conventional cell.", "The remaining notes are on the crystal's structure and ground state.", "r²SCAN puts Cu's and Ag's filled d levels too high, so such a compound's gap is typically 0.6 to 1.1 eV too narrow, and can close.", "With spin–orbit coupling a gap in r²SCAN is usually too narrow, so it needn't be nearer the real one than the gap without."], "structure": {"cell": {"a": 5.507, "b": 9.437, "c": 5.583}, "sites": [["Ag", "4d", 0.25, 0, 0.1325], ["Bi", "4c", 0, 0.3672, 0.25], ["O", "4e", 0.25, 0.5, 0.0015], ["S", "4c", 0, 0.7933, 0.25]], "relaxed_in": "r²SCAN", "starting_structure": "a calculated one from the Open Quantum Materials Database"}, "values": {"r²SCAN_gap_without_the_coupling_eV": 1.54, "r²SCAN_gap_with_the_coupling_eV": 1.29, "valence_top_at": "near k = (0, 0, 0.41)", "conduction_bottom_at": "zone-boundary point k = (0, 0.5, 0)", "valence_spin_splitting_meV": 0, "valence_spin_splitting_coefficient_α_eV_Å": 0, "conduction_spin_splitting_meV": 0, "conduction_spin_splitting_coefficient_α_eV_Å": 0}, "measured": ["Measured on BiAgOS (tetragonal ZrSiCuAs type, P4/nmm): band gap 1.5 eV (powder, diffuse reflectance UV-Vis)."], "ground_state": {"method": "r²SCAN", "program": "dft", "energy_above_hull_meV_per_atom": 0, "magnetic_order": "none"}, "notes_on_the_results": {"notes": ["Without the coupling, neither edge is a threefold level that lies clear of the other bands, so no split-off energy is given.", "The remaining notes are on the crystal's structure and ground state.", "The crystal's relaxation began in space group P2_1 with 16 atoms in the primitive cell, and ended within 0.03 Å of the higher symmetry of space group Pcca."]}, "run_times": {"this_property": ["r²SCAN+SOC single point with band energies (16 atoms, 36 k-points, with a search for the band edges over many further k-points): 19 s on 16 vCPUs (AMD EPYC)."]}}